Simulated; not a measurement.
{"formula": "C10H16Cl2N4O8", "space_group": "P-1", "property": "Bader charges", "method": {"name": "r²SCAN+rVV10, with Bader's analysis of the density", "program": "our DFT code", "known_error": "In our tests on over 100 crystals, our DFT code's and VASP's mean charges of an element differed by 0.01 e in the median, and by about 0.3 e at most, in perchlorates, where our DFT code's match a calculation with all the electrons."}, "notes": ["Sites are numbered by element in the order of the structure's list, and are given only where an element's atoms differ by 0.05 e or more.", "A Bader charge is not an oxidation state: in a salt it's usually smaller, and in an alloy it also counts how the atoms share the space.", "Our own script averages the atoms' charges, and gives any maximum of the density on a bond between two like atoms of a non-metal or metalloid to those atoms.", "The remaining notes are on the crystal's structure and ground state.", "In a crystal of molecules, the gap in r²SCAN+rVV10 was typically 35 to 45% narrower than by G₀W₀ in our tests."], "caution": "The crystal's structure or ground state is in some doubt; see the notes after the results.", "values": {"mean_charges_e": {"C": 0.45, "H": 0.17, "O": -1.05, "N": -1.34, "Cl": 3.3}, "charges_of_unlike_sites_e": {"C1": 0.42, "C2": 0.32, "C3": 0.02, "C4": 0.39, "C5": 1.1, "H1": 0.08, "H2": 0.19, "H3": 0.06, "H4": 0.01, "H5": 0.21, "H6": 0.17, "H7": 0.08, "H8": 0.54}, "mean_basin_volumes_Å3": {"C": 9.3, "H": 5.1, "O": 16.2, "N": 12.4, "Cl": 5.4}}, "structure": {"cell": {"a": 5.174, "b": 7.522, "c": 9.574, "alpha": 94.16, "beta": 96.5, "gamma": 96.8}, "sites": [["C", "2i", 0.015, 0.2182, 0.4387], ["C", "2i", 0.1101, 0.2492, 0.0715], ["C", "2i", 0.1301, 0.0608, 0.0091], ["C", "2i", 0.1386, 0.1722, 0.326], ["C", "2i", 0.1578, 0.6547, 0.7444], ["H", "2i", -0.0339, 0.3113, 0.0059], ["H", "2i", 0.0425, 0.1854, 0.5464], ["H", "2i", 0.2021, 0.0765, 0.9071], ["H", "2i", 0.2784, 0.0004, 0.0743], ["H", "2i", 0.2719, 0.5723, 0.8081], ["H", "2i", 0.2925, 0.0889, 0.3168], ["H", "2i", 0.2975, 0.3339, 0.0786], ["H", "2i", 0.292, 0.6185, 0.5473], ["O", "2i", 0.1264, 0.7354, 0.2482], ["O", "2i", 0.4406, 0.1193, 0.686], ["O", "2i", 0.4442, 0.5808, 0.3685], ["O", "2i", 0.4743, 0.6427, 0.1317], ["N", "2i", 0.0271, 0.2524, 0.2132], ["N", "2i", 0.1677, 0.6745, 0.6079], ["Cl", "2i", 0.401, 0.7112, 0.2651]], "relaxed_in": "r²SCAN+rVV10", "starting_structure": "a measured one from the Crystallography Open Database"}, "ground_state": {"method": "r²SCAN+rVV10", "program": "our DFT code", "energy_above_hull_meV_per_atom": 593, "magnetic_order": "none"}, "notes_on_the_results": {"notes": ["The remaining notes are on the crystal's structure and ground state.", "Its volume ends 9% smaller and its cell's a ends 7% shorter than in the measured structure from which it began. The calculation leaves out thermal and zero-point expansion."]}, "run_times": {"this_property": ["Our DFT code, r²SCAN+rVV10 single point with Bader charges (40 atoms, 105 k-points): 21 s on 16 vCPUs (AMD EPYC)."]}}